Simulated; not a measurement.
{"formula": "Ti6TaMo2", "space_group": "C2/m", "property": "relaxed structure and formation energy", "method": {"name": "r²SCAN", "program": "dft", "known_error": "On alloys and other crystals with few anions or none in our tests, it missed measured formation enthalpies by 0.05 eV per atom and volumes by 1.5% on average. Its competing phases and elements may have used any of our builds. Put on one zero, their energies agreed within 0.13 meV per atom in nine of ten, but about one magnetic run in fifty ended in another state."}, "notes": ["The values with spin–orbit coupling rest on a further run, with no atom moved. All the others leave it out.", "The hull is built from a list of measured and predicted phases of these elements, in the same method. Most of those were relaxed by a learned potential and then loosely by DFT, which in a few left the potential's cell as it was.", "In our tests the cohesive energies of 22 transition metals missed by 0.4 eV per atom on average, and a compound carries its elements' errors in proportion.", "The states at the Fermi level are averaged over about 0.1 eV.", "A label such as Ti1 counts that element's sites, in the structure's order.", "The formation energy is relative to ω-Ti (lower in r²SCAN than its usual form), bcc Ta and bcc Mo.", "Our list of phases has no other structure of this formula, so none was compared."], "values": {"formation_energy_eV_per_atom": -0.054, "energy_above_hull_meV_per_atom": 22, "cohesive_energy_eV_per_atom": 5.31, "band_gap_eV": 0.0, "states_at_fermi_level_per_eV_per_atom": 1.15, "unenhanced_sommerfeld_coefficient_mJ_per_K2_per_mol_of_atoms": 2.72, "density_g_per_cm3": 7.25, "volume_Å3_per_atom": 16.8, "magnetic_order": "none", "formation_energy_with_spin_orbit_eV_per_atom": -0.055, "band_gap_with_spin_orbit_eV": 0.0, "states_at_fermi_level_with_spin_orbit_per_eV_per_atom": 1.15, "dimensions_of_bonding": 3, "is_polar": false, "nearest_neighbours_Å": {"Ti–Mo": 2.66, "Ta–Mo": 2.74}, "neighbours": {"Ti1": "2 Mo at 2.66 Å, 10 Ti at 2.88 to 3.26 Å and 1 Ta at 3.19 Å", "Ti2": "3 Mo (2 at 2.68 and 1 at 3.39 Å) and 10 Ti at 2.79 to 3.21 Å", "Ti3": "4 Mo (2 at 2.68, 1 at 3.30 and 1 at 3.34 Å), 7 Ti at 2.84 to 3.21 Å and 3 Ta (2 at 2.94 and 1 at 3.13 Å)", "Ta": "4 Mo at 2.74 Å, 8 Ti (4 at 2.94, 2 at 3.13 and 2 at 3.19 Å) and 2 Ta at 3.21 Å", "Mo": "10 Ti (6 at 2.66 to 2.68 and 4 at 3.30 to 3.48 Å), 2 Ta at 2.74 Å and 2 Mo at 3.21 Å"}, "lowest_mixture_of_other_formulas": [{"formula": "Ti2TaMo2", "space_group": "R-3m", "share_of_atoms": 0.556, "formation_energy_eV_per_atom": -0.137, "structure_is_from": "Alexandria"}, {"formula": "Ti", "share_of_atoms": 0.444}], "energy_above_that_mixture_meV_per_atom": 22}, "structure": {"cell": {"a": 10.25, "b": 3.214, "c": 9.623, "beta": 107.46}, "sites": [["Ti", "4i", 0.0126, 0, 0.3353], ["Ti", "4i", 0.3153, 0, 0.4226], ["Ti", "4i", 0.3197, 0, 0.1211], ["Ta", "2a", 0, 0, 0], ["Mo", "4i", 0.3433, 0, 0.7827]], "relaxed_in": "r²SCAN", "before_relaxation": {"source": "a calculated one from the Alexandria database", "space_group": "C2/m", "cell": {"a": 10.252, "b": 3.218, "c": 9.64, "beta": 107.33}, "sites": [["Ti", "4i", 0.0122, 0, 0.3364], ["Ti", "4i", 0.316, 0, 0.4234], ["Ti", "4i", 0.3211, 0, 0.1209], ["Ta", "2a", 0, 0, 0], ["Mo", "4i", 0.3426, 0, 0.782]]}}, "notes_on_the_results": {"notes": ["DFT reaches this structure both by itself and after a learned potential has taken the relaxation's first steps. No distortion of lower symmetry was looked for, except any that an order of spins or orbitals brings, so the crystal may be unstable against one.", "The relaxed crystal is itself among the listed phases, one from Alexandria.", "No lower state came from starting with parallel or opposed spins."]}, "run_times": {"relaxation_and_ground_state": ["The learned potential PET-MAD, first guess at the structure, which DFT may not use (9 atoms): 15 s on 4 vCPUs (AMD EPYC).", "r²SCAN single point, 3 runs (9 atoms): from 16 s (288 k-points, light settings) to 23 s (80 k-points, spin-polarised) on 4 vCPUs (AMD EPYC), summing to 61 s.", "r²SCAN single point, 19 runs (9 atoms): from 11 s to 20 s (both of those: 288 k-points, spin-polarised, light settings) on 16 vCPUs (AMD EPYC), summing to 4.4 min.", "r²SCAN relaxation, 2 runs (9 atoms): 7 s (120 k-points, 4 steps) and 17 s (288 k-points, 7 steps) on 16 vCPUs (AMD EPYC).", "r²SCAN single point with band energies (9 atoms, 288 k-points, bands at 390 k-points): 14 s on 16 vCPUs (AMD EPYC).", "r²SCAN single point with density of states (9 atoms, 135 k-points, 1,080-point k-mesh for the density of states): 16 s on 16 vCPUs (AMD EPYC).", "r²SCAN+SOC single point with density of states (9 atoms, 135 k-points, 1,080-point k-mesh for the density of states): 35 s on 16 vCPUs (AMD EPYC).", "Together these used 99 vCPU-minutes."]}}